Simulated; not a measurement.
{"formula": "Bi2Mo3O12", "space_group": "P2_1/c", "property": "an insulator's quasiparticle gap, as photoemission measures it", "method": {"name": "G₀W₀, starting from the crystal as relaxed in r²SCAN", "program": "dft", "settings": {"start": "r²SCAN"}, "as_run": ["G₀W₀ from r²SCAN, by the DFT code, on the structure that r²SCAN relaxed in the DFT code, with the screening's full dependence on frequency and without spin–orbit coupling or phonons."], "by_quantity": ["band gap, least direct gap: G₀W₀ from r²SCAN"], "in_general": "One step of many-body perturbation theory corrects a starting functional's band edges for screened exchange and correlation. Excitons, phonons and spin–orbit coupling, which usually lower absorption edges, are left out. Started from r²SCAN it averaged 0.1 eV above 24 simple solids' measured gaps, and started from HSE06 0.3, scattering by 0.2. From r²SCAN, shallow filled d levels left gaps too narrow, by 1.4 eV in CuCl and 0.5 in ZnO, probably partly because our basis is incomplete. The DFT code calculates the quasiparticle levels. Our own scripts extrapolate them in plane waves and k-points, interpolate the corrections onto the crystal's denser bands, and for heavy atoms may estimate spin–orbit coupling from its effect in r²SCAN."}, "notes": ["G₀W₀ from r²SCAN, by the DFT code, on the structure that r²SCAN relaxed in the DFT code, with the screening's full dependence on frequency and without spin–orbit coupling or phonons."], "caution": "Some of these results are doubtful; see the notes after them.", "values": {"band_gap_by_G₀W₀_from_r²SCAN_in_eV": 4.18, "least_direct_gap_by_G₀W₀_from_r²SCAN_in_eV": 4.21, "excess_of_the_least_direct_gap_over_the_band_gap_by_G₀W₀_from_r²SCAN_in_eV": 0.03}, "structure": {"cell": {"a": 7.709, "b": 11.463, "c": 11.951, "beta": 114.61}, "sites": [["Bi", "4e", 0.09, 0.1294, 0.4181], ["Bi", "4e", 0.2634, 0.6329, 0.7562], ["Mo", "4e", 0.0435, 0.6139, 0.4191], ["Mo", "4e", 0.2601, 0.1321, 0.8006], ["Mo", "4e", 0.4241, 0.6501, 0.1073], ["O", "4e", 0.0444, 0.2087, 0.8007], ["O", "4e", 0.0606, 0.0542, 0.2394], ["O", "4e", 0.1276, 0.2108, 0.0783], ["O", "4e", 0.1345, 0.5493, 0.5777], ["O", "4e", 0.1564, 0.0584, 0.6603], ["O", "4e", 0.2219, 0.6962, 0.1489], ["O", "4e", 0.2319, 0.7043, 0.4328], ["O", "4e", 0.2962, 0.5606, 0.9791], ["O", "4e", 0.3035, 0.0289, 0.9111], ["O", "4e", 0.3754, 0.2069, 0.4284], ["O", "4e", 0.4568, 0.0503, 0.2799], ["O", "4e", 0.4881, 0.185, 0.7973]], "relaxed_in": "r²SCAN", "starting_structure": "a calculated one from the Materials Project"}, "notes_on_the_results": {"notes": ["Band gap by G₀W₀: 4.18 eV, indirect, from a point near k = (0.17, 0, 0.33) to Γ. At their nearest, the two edges' k-points lie 0.29 Å⁻¹ apart. The least direct gap is 4.21 eV, at a point near k = (0.05, 0.06, 0.37). Other k-points, in another valley or along a flat band, lie so near an edge in energy that whether the gap is direct is too close to tell. Taken at face value, the conduction band is 0.01 eV higher at the zone-boundary point k = (0, 0, 0.5) than at Γ. Here k is in the reciprocal axes of the conventional cell.", "In r²SCAN, G₀W₀'s two edge states lie 2.91 eV apart. With bare exact exchange in place of r²SCAN's exchange and correlation they would lie 11.4 eV apart, so screening takes back 7.2 eV. The quasiparticles' weights Z are 0.76 at the top and 0.78 at the bottom.", "Convergence: 6 k-points, with the screening and the empty bands cut off at 100 eV, give an unconverged 4.00 eV. Extrapolating the mesh, from 2 and 6 points, changes that by −0.01 eV. Extrapolating the basis, by runs with harder PAW files and cutoffs of up to 260 eV on a coarser mesh, and by a remainder that is fitted to higher cutoffs in small cells, changes it by +0.19 eV. An edge lies between the mesh's points, where the correction is interpolated. The numerical error is about ±0.07 eV, mostly from the basis.", "Spin–orbit coupling narrows r²SCAN's gap by 0.19 eV, and with its effect on each edge G₀W₀ would give about 3.99 eV."], "on_the_method": {"caveats": ["An edge lies between the mesh's points, where the correction is interpolated. The numerical error is about ±0.07 eV, mostly from the basis."], "uncertainty_of_the_calculation": {"band gap": "0.07 eV"}}}, "run_times": {"this_calculation": ["G₀W₀@r²SCAN quasiparticle energies with their ground state, 3 runs (68 atoms): from 46 s (1 k-point, 2,468 bands, 100 eV screening cutoff) to 2.0 min (2 k-points, 2,468 bands, 100 eV screening cutoff) on 16 vCPUs, summing to 3.6 min.", "G₀W₀@r²SCAN quasiparticle energies with their ground state, 3 runs (68 atoms): from 76 s (1 k-point, 4,941 bands, 165 eV screening cutoff) to 4.1 min (1 k-point, 9,461 bands, 260 eV screening cutoff) on 60 vCPUs (AMD EPYC), summing to 7.0 min.", "r²SCAN single point with band energies, 2 runs (68 atoms, 12 k-points): 22 s (bands at 5 k-points) and 31 s (bands at 2 k-points) on 16 vCPUs (Intel Xeon).", "r²SCAN+SOC single point with band energies (68 atoms, 12 k-points, with a search for the band edges over many further k-points): 2.8 min on 16 vCPUs (AMD EPYC).", "Together these used 8.9 vCPU-hours."]}}